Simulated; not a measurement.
{"formula": "CuMn5(PO4)4", "space_group": "P2_1", "property": "relaxed structure and formation energy", "method": {"name": "r²SCAN+U (U = 1.7 eV on Mn)", "program": "dft", "known_error": "On oxides and halides with a U in our tests, it missed measured formation enthalpies by 0.03 eV per atom and volumes by 1% on average. Its competing phases and elements may have used any of our builds. Put on one zero, their energies agreed within 0.13 meV per atom in nine of ten, but about one magnetic run in fifty ended in another state."}, "notes": ["A learned potential took the relaxation's first steps, and DFT finished it. No distortion of lower symmetry was looked for, except any that an order of spins or orbitals brings, so the crystal may be unstable against one.", "The hull is built from a list of measured and predicted phases of these elements, in the same method. Most of those were relaxed by a learned potential and then loosely by DFT, which in a few left the potential's cell as it was.", "The energies of the metals with a U, and of O₂, F₂ and Cl₂, each have a shift that is fitted to measured formation enthalpies.", "A label such as Mn1 counts that element's sites, in the structure's order.", "The formation energy is relative to fcc Cu, Mn's fitted energy, black P (measured enthalpies usually start from red P or else from white P, which lies higher) and O₂'s fitted energy.", "Our list of phases has no other structure of this formula, so none was compared.", "The relaxed crystal is itself among the listed phases, one from the Materials Project.", "r²SCAN binds monovalent Cu in oxides too weakly against divalent Cu and the metal, by about 0.1 eV for each Cu atom in our test against measurement. So it makes Cu₂O unstable against CuO and Cu, though the real one is stable.", "r²SCAN+U can choose the wrong magnetic order, or give one to a crystal that really has none."], "caution": "Some of these results are doubtful; see the notes after them.", "values": {"formation_energy_eV_per_atom": -2.312, "energy_above_hull_meV_per_atom": 17, "band_gap_eV": 0.38, "gap_is_direct": false, "least_direct_gap_eV": 0.54, "density_g_per_cm3": 3.83, "volume_Å3_per_atom": 11.98, "magnetic_order": "antiferromagnetic", "kind_of_order_is_decided_in_this_method": false, "net_moment_μB_per_formula_unit": 0.0, "dimensions_of_bonding": 3, "is_polar": true, "nearest_neighbours_Å": {"P–O": 1.52, "Cu–O": 1.92, "Mn–O": 1.97}, "neighbours": {"Cu": "4 O at 1.92 to 2.03 Å [CuO₄, with angles of 93 to 149°]", "Mn1 and Mn4": "6 O at 2.04 to 2.46 Å [1 more O at 2.90 to 2.92 Å]", "Mn2, Mn3 and Mn5": "5 O at 1.97 to 2.47 Å", "P1, P2, P3 and P4": "4 O at 1.52 to 1.57 Å", "O1, O6 and O13": "1 P at 1.55 to 1.57 Å, 1 Cu at 1.93 to 2.03 Å and 1 Mn at 2.14 to 2.31 Å", "O2, O3, O4, O10, O12, O14, O15 and O16": "1 P at 1.54 to 1.55 Å and 2 Mn at 2.06 to 2.32 Å", "O5, O9 and O11": "1 P at 1.53 to 1.54 Å and 2 Mn (1 at 1.97 to 2.11 and 1 at 2.31 to 2.47 Å)", "O7": "1 P at 1.52 Å and 1 Mn at 2.04 Å (P–O–Mn 122°)", "O8": "1 P at 1.54 Å, 1 Cu at 1.92 Å (P–O–Cu 131°) and 1 Mn at 2.46 Å"}, "shortest_distances_of_other_pairs_Å": {"Mn–Mn": 3.3, "Cu–Mn": 3.42}, "lowest_mixture_of_other_formulas": [{"formula": "Mn3(PO4)2", "space_group": "P2_1/c", "share_of_atoms": 0.5, "formation_energy_eV_per_atom": -2.431, "structure_is_from": "the Materials Project"}, {"formula": "CuMn2(PO4)2", "space_group": "P-1", "share_of_atoms": 0.5, "formation_energy_eV_per_atom": -2.227, "structure_is_from": "OQMD"}], "energy_above_that_mixture_meV_per_atom": 17}, "structure": {"cell": {"a": 6.092, "b": 11.708, "c": 8.841, "beta": 99.01}, "sites": [["Cu", "2a", 0.0818, 0.0045, 0.1971], ["Mn", "2a", 0.0882, 0.3555, 0.4523], ["Mn", "2a", 0.124, 0.6528, 0.1271], ["Mn", "2a", 0.3778, 0.2625, 0.8799], ["Mn", "2a", 0.4126, 0.5781, 0.5591], ["Mn", "2a", 0.4259, 0.8954, 0.7622], ["P", "2a", 0.047, 0.3735, 0.1124], ["P", "2a", 0.1406, 0.1085, 0.5892], ["P", "2a", 0.3614, 0.8236, 0.4051], ["P", "2a", 0.4363, 0.5347, 0.894], ["O", "2a", -0.0016, 0.4926, 0.0336], ["O", "2a", 0.0773, 0.284, 0.9904], ["O", "2a", 0.0741, 0.5359, 0.4335], ["O", "2a", 0.1284, 0.1805, 0.7352], ["O", "2a", 0.1349, 0.8371, 0.7972], ["O", "2a", 0.1461, 0.8966, 0.373], ["O", "2a", 0.1562, 0.1845, 0.452], ["O", "2a", 0.2211, 0.5291, 0.7759], ["O", "2a", 0.252, 0.3831, 0.2364], ["O", "2a", 0.3545, 0.0351, 0.6172], ["O", "2a", 0.3489, 0.7554, 0.5523], ["O", "2a", 0.3723, 0.7434, 0.2676], ["O", "2a", 0.3795, 0.0634, 0.2035], ["O", "2a", 0.4187, 0.63, 0.0118], ["O", "2a", 0.4259, 0.3963, 0.5738], ["O", "2a", 0.486, 0.4203, 0.9782]], "relaxed_in": "r²SCAN+U (U = 1.7 eV on Mn)", "before_relaxation": {"source": "a calculated one from the Alexandria database", "space_group": "P2_1", "cell": {"a": 6.168, "b": 11.884, "c": 8.973, "beta": 98.87}, "sites": [["Cu", "2a", 0.0797, 0, 0.195], ["Mn", "2a", 0.0915, 0.3587, 0.4537], ["Mn", "2a", 0.128, 0.654, 0.1227], ["Mn", "2a", 0.3734, 0.2626, 0.8809], ["Mn", "2a", 0.4162, 0.5784, 0.5607], ["Mn", "2a", 0.424, 0.8992, 0.7624], ["P", "2a", 0.0498, 0.3735, 0.1153], ["P", "2a", 0.1367, 0.1098, 0.5918], ["P", "2a", 0.3632, 0.8234, 0.4038], ["P", "2a", 0.4384, 0.5339, 0.8958], ["O", "2a", 0.003, 0.4911, 0.0358], ["O", "2a", 0.0771, 0.2829, 0.9953], ["O", "2a", 0.0769, 0.5375, 0.4357], ["O", "2a", 0.1248, 0.1766, 0.7408], ["O", "2a", 0.1312, 0.8397, 0.7925], ["O", "2a", 0.1467, 0.8944, 0.3735], ["O", "2a", 0.1537, 0.1892, 0.46], ["O", "2a", 0.2241, 0.5289, 0.7793], ["O", "2a", 0.2547, 0.3822, 0.2378], ["O", "2a", 0.3494, 0.0364, 0.6156], ["O", "2a", 0.3535, 0.7545, 0.5496], ["O", "2a", 0.3758, 0.7458, 0.2651], ["O", "2a", 0.3783, 0.0617, 0.2015], ["O", "2a", 0.4231, 0.6294, 0.0127], ["O", "2a", 0.427, 0.3976, 0.5737], ["O", "2a", 0.486, 0.4202, 0.9806]]}}, "notes_on_the_results": {"notes": ["Through its 4 O, Cu shares corners with 4 Mn and 4 P. Through its 5 to 6 O, each Mn shares edges with 0 to 2 Mn and 0 to 1 P, and corners with 0 to 2 Cu, 0 to 5 Mn (Mn–O–Mn 103 to 128°) and 4 to 5 P. Through its 4 O, each P shares an edge with 0 to 1 Mn, and corners with 0 to 2 Cu and 4 to 7 Mn.", "The magnetic order is undecided, since the lowest states are too close to rank with confidence.", "Occupations of the d shells' natural orbitals, out of 1 for each spin, with U = 1.7 eV on Mn: Mn1, majority 1.00 × 3, 0.99, 0.98 and minority 0.09, 0.06, 0.03 × 2, 0.02; Mn2, majority 1.00 × 3, 0.99 × 2 and minority 0.09, 0.06, 0.04, 0.03, 0.02; Mn3, majority 1.00 × 3, 0.99 × 2 and minority 0.09, 0.06, 0.04, 0.03, 0.02; Mn4, majority 1.00 × 3, 0.99, 0.98 and minority 0.09, 0.05, 0.03, 0.02 × 2. Other sites are left out.", "The electrons with a U may settle in several states, and this is the lowest that a search found in this cell.", "The band gap is indirect, from the zone-boundary point k = (0.5, 0, −0.5) to the zone-boundary point k = (0, 0, 0.5). The least direct gap lies at the zone-boundary point k = (0, 0, 0.5). Here k is in the reciprocal axes of the conventional cell.", "The crystal has moments on Cu, which has no U, and in our tests on such compounds the gap in r²SCAN+U was typically a third of HSE06's."]}, "run_times": {"relaxation_and_ground_state": ["The learned potential PET-OMat, first guess at the structure, which DFT may not use (52 atoms): 14 s on 4 vCPUs (Intel Xeon).", "r²SCAN+U single point, 135 runs (spin-polarised): from 22 s (52 atoms, 12 k-points, light settings) to 5.2 min (52 atoms, 72 k-points) on 16 vCPUs, summing to 2.4 h.", "r²SCAN+U search for the lowest filling of the orbitals (52 atoms, 6 k-points, spin-polarised, light settings): 15 min on 4 vCPUs (Intel Xeon).", "r²SCAN+U search for the lowest filling of the orbitals (52 atoms, 6 k-points, spin-polarised, light settings): 49 s on 16 vCPUs (Intel Xeon).", "r²SCAN+U relaxation, 4 runs (52 atoms, spin-polarised): from 2.2 min to 6.0 min (both of those: 36 k-points, 6 steps) on 16 vCPUs (Intel Xeon), summing to 17 min.", "r²SCAN+U single point with band energies, 3 runs (52 atoms, 60 k-points, spin-polarised): from 4.9 min (bands at 68 k-points) to 11 min (bands at 129 k-points) on 16 vCPUs (Intel Xeon), summing to 22 min.", "Together these used 49 vCPU-hours."]}}